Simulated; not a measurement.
{"material": "Zr₅Si₃ on AlN(000-1)", "family": "contacts to nitride semiconductors", "design": {"semiconductor": "AlN", "face": "(000-1)", "contact": "Zr5Si3"}, "name": "Zr₅Si₃ on AlN(000-1)", "semiconductor": "AlN", "semiconductor_face": "(000-1)", "contact": "Zr5Si3", "contact_structure": "Mn₅Si₃ type", "contact_space_group": "P6_3/mcm", "spin": "none, so any magnetic order is left out", "terminating_element": null, "segregated_element": null, "method": "Periodic cells of alternating semiconductor and contact, each with two interfaces and its own orientation of the contact, which takes the strain. The learned potential PET-MAD chose each cell's endings and arrangement. Our DFT code then relaxed all but the semiconductor's middle in r²SCAN (PAW, 480 eV). A barrier joins r²SCAN's Fermi level to the bulk's HSE06 band edges through the electrostatic potential in that middle, with spin–orbit coupling in the valence edge. It is the named face's, and the interface energy is the mean of that face's and the opposite one's. The interface energy is against the bulk semiconductor and the strained contact, whose strain energy is the learned potential's, at the chemical potentials given, which are in the middle of any range that is left free, and against the pure element for any added atoms. That with no reservoir has each cell at the potentials that favour it least, of those that the two crystals allow. A relaxation has settled once its forces are under 0.12 eV/Å and the next step promises under 0.03 eV, or once they are under 0.35 eV/Å and two steps have gained under 0.03 eV.", "check_against_measurements": {"summary": "This method failed its comparison with measurements on such contacts. Against published electron barriers of 13 contacts on GaN and AlN, it was 1.16 eV off (root mean square), though studies of n-type and p-type layers differ by more than that among themselves. Within one study, the difference between two contacts was 1.00 eV off, which is worse than the 0.42 eV of predicting none. AlGaN₂, BN, most compounds and interface energies are unchecked. That comparison came before the search was made to favour stoichiometric faces, and a rerun of most of its cases was still worse than predicting none. The calculated gaps of GaN and AlN are 3.15 and 5.61 eV, against a measured 3.43 (Liu et al., MRS Proceedings) and 6.02 (Physical Review B 82, 075208, 2010). So these values are this method's, and aren't known to be a real contact's.", "properties": {}}, "notes": ["with one cell, the barrier is that of the arrangement found, and another search could give a different one", "on this polar face the barrier is rough, as the potential's slope in the semiconductor's middle is followed in a straight line to the face", "every interface is clean and at 0 K; the search lets the outer 3 to 4 Å of each crystal mix, which for a reactive metal can take up most or all of the contact, as that may be only 11 Å thick", "the search is short and can miss the lowest arrangement, and the barriers have no image lowering or band bending", "the k-mesh is shifted to leave out the zone's centre, so states at a band's very edge aren't sampled; a negative barrier means that the Fermi level lies in the band, and its size is rough", "VASP supplied the band edges' small steps from the k-mesh to the true extrema, and the spin–orbit shift", "in choosing the cells, any more or less N than a stoichiometric face has was priced at whichever end of the semiconductor's range of chemical potentials favours it least", "the search could add or remove outer atoms, so the element that meets the contact needn't be the one that usually ends this face"], "electron_barrier_eV": 2.47, "hole_barrier_eV": 3.14, "hse06_band_gap_eV": 5.61, "interface_energy_J_per_m2": 2.13, "interface_energy_with_no_reservoir_J_per_m2": 2.17, "values_are": "means over the cells", "cells_without_a_result": 0, "barrier_standard_error_eV": 0.27, "barrier_standard_error_is": "from the 0.27 eV by which such a contact's cells usually scatter", "chemical_potentials_against_the_elements_eV": {"Al": -1.63, "N": -1.63, "Zr": -0.7, "Si": -1.17}, "cells": [{"contact_face": "(0001)", "contact_strains_percent": [2.8, 2.8], "area_angstrom2": 58.5, "formula": "Al63N63Si17Zr28", "electron_barrier_eV": 2.47, "hole_barrier_eV": 3.14, "interface_energy_J_per_m2": 2.13, "rough_electron_barrier_at_the_opposite_face_eV": 2.05, "k_mesh": [4, 4, 1], "largest_force_eV_per_angstrom": 0.2, "relaxation_settled": true, "thickest_mixed_layer_angstrom": 0.0, "contact_atoms": 45, "contact_atoms_over_3.6_angstrom_from_the_semiconductors": 30, "structure_from_the_learned_potential": {"lattice_angstrom": [[6.212, 5.38, 0.0], [-7.765, 2.69, 0.0], [-1.688, -1.173, 37.985]], "species": ["Zr", "Zr", "Zr", "Si", "Si", "Si", "Zr", "Zr", "Zr", "Zr", "Zr", "Si", "Si", "Si", "Al", "Al", "Al", "Al", "Al", "Al", "Al", "N", "N", "N", "N", "N", "N", "N", "Al", "Al", "Al", "Al", "Al", "Al", "Al", "N", "N", "N", "N", "N", "N", "N", "Al", "Al", "Al", "Al", "Al", "Al", "Al", "N", "N", "N", "N", "N", "N", "N", "Al", "Al", "Al", "Al", "Al", "Al", "Al", "N", "N", "N", "N", "N", "N", "N", "Al", "Al", "Al", "Al", "Al", "Al", "Al", "N", "N", "N", "N", "N", "N", "N", "Al", "Al", "Al", "Al", "Al", "Al", "Al", "N", "N", "N", "N", "N", "N", "N", "Al", "Al", "Al", "Al", "Al", "Al", "Al", "N", "N", "N", "N", "N", "N", "N", "Al", "Al", "Al", "Al", "Al", "Al", "Al", "N", "N", "N", "N", "N", "N", "N", "Al", "Al", "Al", "Al", "Al", "Al", "Al", "N", "N", "N", "N", "N", "N", "N", "Zr", "Zr", "Zr", "Si", "Si", "Zr", "Zr", "Si", "Si", "Si", "Zr", "Zr", "Zr", "Zr", "Zr", "Si", "Zr", "Si", "Si", "Zr", "Zr", "Zr", "Zr", "Si", "Si", "Zr", "Zr", "Si", "Zr", "Zr", "Zr"], "cartesian_positions_angstrom": [[-3.547, 5.175, -15.18], [-1.143, 2.405, -15.178], [0.054, 5.872, -15.179], [-3.978, 2.386, -15.139], [1.485, 3.425, -15.143], [5.622, 4.947, -15.142], [3.116, 5.376, -13.652], [-6.201, 3.587, -13.458], [-3.086, 3.217, -12.623], [0.327, 3.779, -12.624], [-1.866, 6.453, -12.622], [3.238, 2.912, -12.551], [-1.022, 1.336, -12.547], [0.922, 6.506, -12.549], [3.106, 5.38, -10.248], [-0.018, 0.088, -10.245], [-4.724, 2.628, -10.249], [1.642, 2.66, -10.247], [-3.171, 5.362, -10.25], [-1.501, 2.638, -10.249], [0.021, 5.446, -10.249], [0.052, 3.604, -9.772], [-1.591, 6.31, -9.772], [-3.114, 3.534, -9.773], [-6.21, 3.584, -9.642], [-1.572, 0.887, -9.587], [1.571, 6.263, -9.585], [3.111, 3.608, -9.588], [0.015, 3.595, -7.772], [-1.567, 6.284, -7.771], [-3.106, 3.57, -7.771], [-6.211, 3.586, -7.718], [-1.559, 0.89, -7.696], [1.562, 6.274, -7.695], [3.104, 3.595, -7.696], [-1.542, 2.706, -7.207], [-0.019, 5.381, -7.207], [-3.097, 5.361, -7.207], [-1.548, 8.057, -7.175], [1.541, 2.692, -7.175], [-4.65, 2.699, -7.174], [3.107, 5.379, -7.128], [-4.654, 2.694, -5.256], [-3.101, 5.371, -5.27], [-1.547, 2.698, -5.27], [-0.008, 5.379, -5.27], [0.003, -0.006, -5.256], [1.548, 2.691, -5.256], [3.107, 5.379, -5.234], [-6.212, 3.586, -4.692], [3.11, 3.577, -4.694], [-3.1, 3.584, -4.693], [-1.557, 6.272, -4.693], [-1.547, 0.904, -4.694], [-0.001, 3.591, -4.693], [1.544, 6.276, -4.694], [-6.212, 3.586, -2.781], [3.106, 3.586, -2.781], [-3.106, 3.586, -2.781], [-1.553, 6.276, -2.781], [-1.553, 0.897, -2.781], [0.0, 3.586, -2.781], [1.553, 6.276, -2.781], [-4.659, 2.69, -2.193], [-3.106, 5.38, -2.193], [-1.553, 2.69, -2.193], [0.0, 5.38, -2.193], [0.0, 0.0, -2.193], [1.553, 2.69, -2.193], [3.106, 5.38, -2.193], [-4.659, 2.69, -0.294], [-3.106, 5.38, -0.294], [-1.553, 2.69, -0.294], [0.0, 5.38, -0.294], [0.0, 0.0, -0.294], [1.553, 2.69, -0.294], [3.106, 5.38, -0.294], [-6.212, 3.586, 0.294], [3.106, 3.586, 0.294], [-3.106, 3.586, 0.294], [-1.553, 6.276, 0.294], [-1.553, 0.897, 0.294], [0.0, 3.586, 0.294], [1.553, 6.276, 0.294], [-6.212, 3.586, 2.193], [3.106, 3.586, 2.193], [-3.106, 3.586, 2.193], [-1.553, 6.276, 2.193], [-1.553, 0.897, 2.193], [0.0, 3.586, 2.193], [1.553, 6.276, 2.193], [-4.659, 2.69, 2.781], [-3.106, 5.38, 2.781], [-1.553, 2.69, 2.781], [0.0, 5.38, 2.781], [0.0, 0.0, 2.781], [1.553, 2.69, 2.781], [3.106, 5.38, 2.781], [-4.66, 2.692, 4.666], [-3.104, 5.382, 4.669], [-1.548, 2.686, 4.666], [-0.001, 5.379, 4.67], [0.001, 0.001, 4.675], [1.55, 2.69, 4.665], [3.11, 5.38, 4.666], [-6.212, 3.591, 5.295], [3.1, 3.585, 5.281], [-3.102, 3.582, 5.269], [-1.553, 6.278, 5.291], [-1.553, 0.897, 5.298], [0.0, 3.584, 5.291], [1.557, 6.276, 5.272], [-3.096, 3.578, 7.135], [1.559, 6.271, 7.141], [3.086, 3.575, 7.152], [-1.549, 6.282, 7.176], [0.001, 3.593, 7.171], [-6.22, 3.598, 7.179], [-1.546, 0.898, 7.183], [-3.124, 5.361, 7.751], [-4.646, 2.687, 7.76], [0.021, 5.389, 7.777], [3.102, 5.364, 7.793], [0.003, 0.005, 7.807], [-1.554, 2.702, 7.81], [1.542, 2.701, 7.836], [-4.651, 2.684, 9.6], [-3.124, 5.351, 9.592], [0.032, 5.396, 9.646], [3.127, 5.321, 9.646], [-1.552, 8.06, 9.694], [-1.505, 2.695, 9.688], [1.472, 2.71, 9.731], [-1.583, 6.224, 10.198], [-1.564, 0.906, 10.303], [-6.18, 3.585, 10.317], [1.589, 6.313, 10.329], [3.126, 3.52, 10.335], [-0.032, 3.666, 10.394], [-3.107, 3.561, 10.432], [-1.648, 4.778, 12.004], [-2.895, 1.413, 12.086], [-4.897, 3.991, 12.125], [0.65, 6.501, 12.194], [3.764, 3.95, 12.151], [-1.643, 7.937, 12.878], [1.228, 4.008, 12.989], [1.465, 1.658, 14.518], [-0.79, 5.448, 14.559], [3.635, 5.531, 14.582], [-3.616, 5.375, 14.637], [-1.314, 2.668, 14.638], [-4.758, 1.957, 14.684], [-1.663, 7.81, 15.883], [1.422, 4.199, 15.915], [3.939, 3.754, 17.317], [-1.627, 4.712, 17.315], [-0.228, 2.273, 17.32], [0.574, 6.611, 17.339], [-2.826, 1.23, 17.33], [-5.238, 4.01, 17.326], [-1.68, 7.798, 18.695], [1.429, 4.21, 18.694], [1.527, 1.658, 20.074], [-0.83, 5.401, 20.076], [-1.232, 2.618, 20.077], [-4.831, 1.929, 20.082], [3.588, 5.566, 20.08], [-3.629, 5.392, 20.079], [-1.678, 7.796, 21.502], [1.427, 4.206, 21.463]]}, "structure_relaxed_in_r2scan": {"lattice_angstrom": [[6.212, 5.38, 0.0], [-7.765, 2.69, 0.0], [-2.123, -1.044, 38.062]], "species": ["Zr", "Zr", "Zr", "Si", "Si", "Si", "Zr", "Zr", "Zr", "Zr", "Zr", "Si", "Si", "Si", "Al", "Al", "Al", "Al", "Al", "Al", "Al", "N", "N", "N", "N", "N", "N", "N", "Al", "Al", "Al", "Al", "Al", "Al", "Al", "N", "N", "N", "N", "N", "N", "N", "Al", "Al", "Al", "Al", "Al", "Al", "Al", "N", "N", "N", "N", "N", "N", "N", "Al", "Al", "Al", "Al", "Al", "Al", "Al", "N", "N", "N", "N", "N", "N", "N", "Al", "Al", "Al", "Al", "Al", "Al", "Al", "N", "N", "N", "N", "N", "N", "N", "Al", "Al", "Al", "Al", "Al", "Al", "Al", "N", "N", "N", "N", "N", "N", "N", "Al", "Al", "Al", "Al", "Al", "Al", "Al", "N", "N", "N", "N", "N", "N", "N", "Al", "Al", "Al", "Al", "Al", "Al", "Al", "N", "N", "N", "N", "N", "N", "N", "Al", "Al", "Al", "Al", "Al", "Al", "Al", "N", "N", "N", "N", "N", "N", "N", "Zr", "Zr", "Zr", "Si", "Si", "Zr", "Zr", "Si", "Si", "Si", "Zr", "Zr", "Zr", "Zr", "Zr", "Si", "Zr", "Si", "Si", "Zr", "Zr", "Zr", "Zr", "Si", "Si", "Zr", "Zr", "Si", "Zr", "Zr", "Zr"], "cartesian_positions_angstrom": [[-3.551, 5.181, -15.141], [-1.154, 2.406, -15.112], [0.047, 5.874, -15.138], [-3.993, 2.391, -15.092], [1.484, 3.416, -15.109], [5.615, 4.968, -15.114], [3.104, 5.37, -13.611], [-6.207, 3.603, -13.315], [-3.021, 3.301, -12.584], [0.198, 3.813, -12.597], [-1.838, 6.361, -12.599], [3.25, 2.914, -12.538], [-1.037, 1.333, -12.539], [0.917, 6.515, -12.544], [3.108, 5.377, -10.342], [-0.018, 0.104, -10.27], [-4.747, 2.621, -10.27], [1.652, 2.645, -10.275], [-3.162, 5.354, -10.272], [-1.499, 2.649, -10.268], [0.006, 5.446, -10.273], [0.065, 3.598, -9.759], [-1.592, 6.325, -9.751], [-3.129, 3.526, -9.759], [-6.214, 3.585, -9.612], [-1.575, 0.891, -9.594], [1.568, 6.258, -9.598], [3.112, 3.604, -9.599], [0.021, 3.592, -7.8], [-1.566, 6.291, -7.797], [-3.112, 3.568, -7.8], [-6.212, 3.586, -7.725], [-1.563, 0.888, -7.729], [1.565, 6.271, -7.732], [3.103, 3.598, -7.733], [-1.543, 2.705, -7.201], [-0.017, 5.38, -7.199], [-3.098, 5.364, -7.2], [-1.554, 8.061, -7.159], [1.546, 2.694, -7.16], [-4.651, 2.693, -7.161], [3.106, 5.378, -7.125], [-4.654, 2.692, -5.263], [-3.102, 5.372, -5.283], [-1.548, 2.698, -5.284], [-0.009, 5.379, -5.283], [-0.0, -0.005, -5.262], [1.549, 2.692, -5.263], [3.106, 5.379, -5.246], [-6.211, 3.586, -4.681], [3.111, 3.579, -4.682], [-3.101, 3.584, -4.684], [-1.557, 6.272, -4.684], [-1.55, 0.905, -4.682], [-0.001, 3.591, -4.684], [1.544, 6.275, -4.682], [-6.212, 3.586, -2.781], [3.106, 3.586, -2.781], [-3.106, 3.586, -2.781], [-1.553, 6.276, -2.781], [-1.553, 0.897, -2.781], [0.0, 3.586, -2.781], [1.553, 6.276, -2.781], [-4.659, 2.69, -2.193], [-3.106, 5.38, -2.193], [-1.553, 2.69, -2.193], [0.0, 5.38, -2.193], [0.0, 0.0, -2.193], [1.553, 2.69, -2.193], [3.106, 5.38, -2.193], [-4.659, 2.69, -0.294], [-3.106, 5.38, -0.294], [-1.553, 2.69, -0.294], [0.0, 5.38, -0.294], [0.0, 0.0, -0.294], [1.553, 2.69, -0.294], [3.106, 5.38, -0.294], [-6.212, 3.586, 0.294], [3.106, 3.586, 0.294], [-3.106, 3.586, 0.294], [-1.553, 6.276, 0.294], [-1.553, 0.897, 0.294], [0.0, 3.586, 0.294], [1.553, 6.276, 0.294], [-6.212, 3.586, 2.193], [3.106, 3.586, 2.193], [-3.106, 3.586, 2.193], [-1.553, 6.276, 2.193], [-1.553, 0.897, 2.193], [0.0, 3.586, 2.193], [1.553, 6.276, 2.193], [-4.659, 2.69, 2.781], [-3.106, 5.38, 2.781], [-1.553, 2.69, 2.781], [0.0, 5.38, 2.781], [0.0, 0.0, 2.781], [1.553, 2.69, 2.781], [3.106, 5.38, 2.781], [-4.662, 2.69, 4.685], [-3.1, 5.378, 4.684], [-1.545, 2.686, 4.67], [-0.002, 5.383, 4.689], [0.001, -0.0, 4.687], [1.543, 2.687, 4.677], [3.108, 5.385, 4.685], [-6.216, 3.59, 5.281], [3.097, 3.582, 5.241], [-3.094, 3.575, 5.25], [-1.552, 6.281, 5.285], [-1.546, 0.905, 5.278], [-0.007, 3.587, 5.28], [1.553, 6.277, 5.269], [-3.091, 3.564, 7.134], [1.559, 6.269, 7.174], [3.082, 3.574, 7.123], [-1.547, 6.281, 7.206], [-0.015, 3.601, 7.188], [-6.233, 3.601, 7.194], [-1.528, 0.91, 7.185], [-3.138, 5.35, 7.682], [-4.654, 2.707, 7.709], [0.014, 5.382, 7.768], [3.137, 5.358, 7.694], [-0.004, 0.004, 7.806], [-1.557, 2.702, 7.835], [1.534, 2.713, 7.788], [-4.659, 2.685, 9.576], [-3.164, 5.338, 9.528], [0.048, 5.405, 9.707], [3.156, 5.357, 9.564], [-1.587, 8.038, 9.757], [-1.519, 2.684, 9.793], [1.465, 2.748, 9.701], [-1.623, 6.177, 10.122], [-1.589, 0.89, 10.352], [-6.198, 3.607, 10.21], [1.659, 6.3, 10.106], [3.116, 3.566, 10.213], [-0.022, 3.663, 10.426], [-3.162, 3.582, 10.41], [-2.003, 4.922, 11.999], [-3.388, 1.435, 12.03], [-5.344, 3.91, 12.159], [0.019, 6.649, 12.64], [3.327, 3.958, 12.068], [-2.219, 8.132, 13.104], [0.736, 4.042, 12.977], [1.072, 1.782, 14.612], [-1.201, 5.597, 14.581], [3.176, 5.695, 14.678], [-4.026, 5.517, 14.696], [-1.747, 2.81, 14.719], [-5.193, 2.063, 14.951], [-2.1, 7.942, 16.043], [0.999, 4.312, 16.018], [3.501, 3.897, 17.411], [-2.05, 4.852, 17.392], [-0.671, 2.407, 17.424], [0.137, 6.741, 17.521], [-3.27, 1.374, 17.467], [-5.67, 4.148, 17.436], [-2.118, 7.942, 18.824], [0.987, 4.329, 18.816], [1.088, 1.795, 20.2], [-1.268, 5.53, 20.18], [-1.673, 2.754, 20.178], [-5.271, 2.058, 20.204], [3.145, 5.675, 20.214], [-4.06, 5.489, 20.178], [-2.111, 7.926, 21.638], [0.972, 4.348, 21.582]]}}], "run_times": ["structure search with the learned potential PET-MAD (171 atoms): 1,084 s on 16 vCPUs (Intel Xeon).", "r²SCAN relaxation in our DFT code (171 atoms): 283 s on 16 vCPUs (AMD EPYC).", "r²SCAN single point in our DFT code (171 atoms): 372 s on 16 vCPUs (AMD EPYC)."]}